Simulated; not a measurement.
{"formula": "AuBS2", "space_group": "C2/c", "property": "spin–orbit splittings at the band edges", "method": {"name": "r²SCAN with spin–orbit coupling", "program": "dft", "known_error": "In our tests on 11 semiconductors with no atom heavier than tellurium, r²SCAN's split-off energies were typically 5% under the measured ones (in Carrier and Wei, arXiv:cond-mat/0403409), while its gaps are usually too narrow, and its spin splittings have had only one test against measurement (Sakano et al., arXiv:1205.3005)."}, "notes": ["The bands, and so the gap, were made self-consistent with spin–orbit coupling, with no atom moved.", "The crystal has an inversion, which with time reversal keeps every level twofold, so no band's spins are split.", "Coordinates of k are in the reciprocal axes of the conventional cell.", "The remaining notes are on the crystal's structure and ground state.", "The gap in r²SCAN+rVV10 is typically 20 to 30% too narrow, by our tests."], "values": {"r²SCAN_gap_without_the_coupling_eV": 1.64, "r²SCAN_gap_with_the_coupling_eV": 1.56, "valence_top_at": "near k = (0.5, 0, 0.08)", "conduction_bottom_at": "zone-boundary point k = (0.5, 0.5, −0.5)", "valence_spin_splitting_meV": 0, "valence_spin_splitting_coefficient_α_eV_Å": 0, "conduction_spin_splitting_meV": 0, "conduction_spin_splitting_coefficient_α_eV_Å": 0}, "structure": {"cell": {"a": 7.129, "b": 9.767, "c": 5.203, "beta": 113.86}, "sites": [["Au", "4e", 0, 0.0742, 0.25], ["B", "4e", 0, 0.4957, 0.25], ["S", "8f", 0.1489, 0.3944, 0.5882]], "relaxed_in": "r²SCAN+rVV10", "starting_structure": "a calculated one from the Alexandria database"}, "ground_state": {"method": "r²SCAN+rVV10", "program": "dft", "energy_above_hull_meV_per_atom": 74, "magnetic_order": "none"}, "notes_on_the_results": {"notes": ["Without the coupling, neither edge is a threefold level that lies clear of the other bands, so no split-off energy is given."]}, "run_times": {"this_property": ["r²SCAN single point, 2 runs (8 atoms): 7 s (60 k-points) and 12 s (252 k-points) on 4 vCPUs (AMD EPYC).", "r²SCAN single point with band energies, 3 runs (8 atoms, 60 k-points): from 6 s (bands at 15 k-points) to 15 s (bands at 131 k-points) on 4 vCPUs (AMD EPYC), summing to 30 s.", "r²SCAN+SOC single point with band energies (8 atoms, 60 k-points, with a search for the band edges over many further k-points): 9 s on 16 vCPUs (AMD EPYC).", "Together these used 5.7 vCPU-minutes."]}}